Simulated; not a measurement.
{"formula": "CuSbS3", "space_group": "R-3", "property": "point defect", "of": {"defect": "Co on Cu's site"}, "method": {"name": "DD-RSH-CAM supercell at one k-point, with the atoms held where r²SCAN+rVV10 left them after a search in PBEsol, and corrected for its size", "program": "VASP 6.6.1, with our DFT code for the band gap and the permittivities, and pydefect 0.10.1 for the correction", "known_error": "Only four levels of V to Ni in semiconductors were checked, which were 0.5 eV from measured ones on average and up to 1.2."}, "notes": ["Those differ slightly, which adds to the error of any difference between the runs, and can by itself fail a check.", "Where Co has a partly filled d or f shell, its levels are less sure, since its structures and spins come from semilocal functionals, and a hybrid too can misplace such a shell.", "Only the nearest neighbours are listed, so longer bonds may be left out.", "The remaining notes are on the crystal's structure and ground state.", "r²SCAN+rVV10 puts Cu's and Ag's filled d levels too high, so such a compound's gap is typically 0.6 to 1.1 eV too narrow, and can close."], "caution": "Some of these results are doubtful; see the notes after them.", "values": {"host_band_gap_eV": 1.11, "stable_charges": null, "transition_levels": [{"charges": "+2/+1", "above_valence_band_eV": null, "below_conduction_band_eV": null}, {"charges": "+1/0", "above_valence_band_eV": null, "below_conduction_band_eV": null}]}, "structure": {"cell": {"a": 6.282, "c": 18.16}, "sites": [["Cu", "6c", 0, 0, 0.0752], ["Sb", "6c", 0, 0, 0.3345], ["S", "18f", 0.0033, 0.3522, 0.9168]], "relaxed_in": "r²SCAN+rVV10", "starting_structure": "a calculated one from the Alexandria database"}, "ground_state": {"method": "r²SCAN+rVV10", "program": "our DFT code", "energy_above_hull_meV_per_atom": 38, "magnetic_order": "none"}, "notes_on_the_results": {"notes": ["Charges from +4 to 0 were calculated, in a supercell of 60 atoms whose images lie 11.3 Å apart. There, at one mean-value k-point, away from Γ, VASP relaxed 25 defect structures with PBEsol, and then, with r²SCAN+rVV10, the best at each charge that the defect held. A relaxation stops, often at its first step in the second functional, once it is predicted to gain under 4 meV more in the first or 8 meV in the second, and that gain is counted. One that runs out of steps may have up to 50 meV left. The size correction (after Kumagai and Oba) uses a static permittivity of 7.3 to 18.4 by axis, from our DFT code's perturbation theory with r²SCAN. That functional gives this crystal a direct gap of only 0.34 eV, so the permittivity is a rough one, from a coarse k-mesh that avoids the points of high symmetry.", "VASP then ran DD-RSH-CAM on two of the defect's structures and on the perfect cell, with the atoms held. Those are the states that were stable in r²SCAN or might become so, with any other spin that lay lowest in PBEsol but that neither of the two could hold, and the hybrid hasn't tested any other charge. The valence-band top is the perfect cell's highest level, moved by r²SCAN's step from its k-point to the true top, and the gap of 1.1 eV is DD-RSH-CAM's by our DFT code. These values leave out spin–orbit coupling, which narrows the ground state's gap by 0.02 eV. DD-RSH-CAM's share of exact exchange falls from 100% at short range to 8% at long range, which is the inverse of the crystal's electronic permittivity, and is half way between at 0.4 Å. In our tests DD-RSH-CAM gives Cu₂O its measured gap, but makes those of CuCl, CuBr and CuI 0.5 to 0.8 eV too wide.", "As the Fermi level rises through the gap, the defect's charge seems to go from +2 to +1, then 0. (+2/+1) isn't settled: at a charge of +1, not every starting structure settled in the search for a distortion that traps its electron. (+1/0) isn't settled: at a charge of +1, not every starting structure settled in the search for a distortion that traps its electron. It isn't known whether the defect can turn negative.", "Counting from the valence-band top, the study from r²SCAN+rVV10's energies, in HSE06's gap of 0.9 eV, has (+2/+1) not settled; (+1/0) not settled. Not all of that study's levels are settled.", "At a charge of +2, it has 6 S at 2.31 Å, where Cu had 3 S at 2.21 Å, and lies 1.4 Å off the site, and one Cu atom has moved 1.6 Å away from the defect's site.", "In DD-RSH-CAM some of the charge is in a band at a charge of +1, so that state is left out.", "These further numbers aren't settled. A state at a charge of +1 isn't counted, since some of the charge is in a band. If it is counted, then by DD-RSH-CAM's own states, at +2 and +1, (+2/+1) lies 0.14 eV inside the conduction band. The energy of so spread an electron depends on the cell. At its one k-point, the perfect crystal's lowest empty level lies 0.23 eV above the conduction-band bottom, and the electron gains up to 0.15 eV by exchange with itself."]}, "run_times": {"this_property": ["Our DFT code, r²SCAN DFPT permittivity and Born charges with their ground state (10 atoms, 200 k-points, further k-points of its own for the field's response): 9 s on one H100 GPU.", "Our DFT code, RPA@r²SCAN dielectric matrix at one q-point with its ground state (10 atoms, 4 k-points, 863 empty bands, 150 eV screening cutoff): 12 s on 16 vCPUs (Intel Xeon).", "Our DFT code, DD-RSH-CAM single point (10 atoms, 81 k-points): 43 s on 16 vCPUs (AMD EPYC).", "Our DFT code, DD-RSH-CAM's screened stand-in single point with band energies (10 atoms, 81 k-points, bands at 2 k-points): 66 s on 16 vCPUs (AMD EPYC).", "Our DFT code, r²SCAN single point, 2 runs (10 atoms): 8 s (4×4×4 k-mesh) and 12 s (200 k-points) on 4 vCPUs (AMD EPYC).", "Our DFT code, r²SCAN single point with band energies (10 atoms, 100 k-points, bands at 112 k-points): 9 s on 16 vCPUs (AMD EPYC).", "Our DFT code, r²SCAN single point with band energies (10 atoms, 100 k-points, bands at 13 k-points): 15 s on 4 vCPUs (AMD EPYC).", "Our DFT code, HSE06 single point with band energies (10 atoms, 81 k-points, bands at 2 k-points): 77 s on 16 vCPUs (AMD EPYC).", "Our DFT code, HSE06 single point (10 atoms, 81 k-points): 57 s on 16 vCPUs (AMD EPYC).", "Our DFT code, r²SCAN single point with band energies (10 atoms, 98 k-points, bands at 4 k-points): 6 s on 4 vCPUs (AMD EPYC).", "Our DFT code, r²SCAN DFPT permittivity and Born charges with their ground state (10 atoms, 50 k-points): 2.4 min on 16 vCPUs (AMD EPYC).", "Our DFT code, r²SCAN DFPT Γ-point phonons with their ground state (10 atoms, 50 k-points): 8.3 min on 16 vCPUs (AMD EPYC).", "pydefect, finite-size charge corrections, 21 runs: 2 to 3 s each on 4 vCPUs (AMD EPYC), summing to 53 s.", "Its runs, timed or not, include those on the perfect crystal, and the semilocal search for the defect's structures."]}}